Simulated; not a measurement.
{"formula": "CuGaRhO4", "space_group": "P4_122", "property": "lattice thermal conductivity", "of": {"temperature_K": 300}, "method": {"name": "the phonons' Boltzmann equation with three-phonon, four-phonon and isotope scattering but none by electrons or spins, and wave-like tunnelling between branches, on forces from r²SCAN", "program": "The DFT code, phono3py 4.13 and FourPhonon 1.3, with our own scripts for the force constants", "known_error": "In our test of r²SCAN near 300 K on 44 crystals that are bonded in three dimensions, it lay typically 13% above single crystals' measured values and 50% above polycrystals', and one in ten was off by a factor of 2. None of those was a metal or a magnet, or held hydrogen."}, "notes": ["The crystal is taken as perfectly ordered, and any mixing of its elements on one kind of site, as in a solid solution, would usually lower the conductivity, and greatly if their masses differ widely.", "The conductivity is a mean over directions, for the perfect lattice as it is at 0 K, whether or not that survives to this temperature.", "The force constants were fitted to the forces in 50 randomly displaced supercells, without the long-range forces of Born charges, which need a gap.", "The forces are those of the ferromagnetic state that was calculated, at 0 K. Heat that the spins carry is left out, and so is their scattering of phonons. That scattering would lower the lattice's part, above all where the spins are disordered.", "In r²SCAN the crystal has no gap, or one of under 0.1 eV. Heat that electrons carry, which is most of a good metal's, is left out, and so is their scattering of phonons. In our test, InAs, InSb and black phosphorus, whose calculated gaps are under 0.1 eV, came within 13% of their measured conductivities. Cu, TiC and θ-TaN came within 15% of the lattice's part in published calculations that have that scattering, but W was 4 times as high. Al was about 2 to 3.5 times as high as published even without it. TiN, HfN, TaC and NbC, which were checked for their high values, were 4 to 9 times as high as published lattice parts.", "The strongest bonds set the cubic forces' share, which says little of a loosely held atom.", "The carriers' medians are weighted by the heat that each mode carries, and that of the free path needn't be the product of the other two. These medians follow whichever modes still carry the heat, so more scattering can raise them.", "Branches are counted from the lowest at each wavevector.", "The phonons' mesh has 245 wavevectors, and a listed mode's share of the heat is that of all its equivalent wavevectors together. The modes nearest Γ also stand for the longer waves that the mesh misses, so their shares, and those of the lowest frequencies, depend on the mesh.", "Tunnelling between branches is in the conductivity, and is left out of the shares of the heat and of the medians.", "The heat capacity and the diffusivity too are the vibrations' alone.", "The supercells' electrons are smeared by 0.2 eV, which weakens any anomaly that comes from the Fermi surface.", "Wavevectors q are in the reciprocal axes of the conventional cell.", "The remaining notes are on the crystal's structure and ground state.", "r²SCAN binds monovalent Cu in oxides too weakly against divalent Cu and the metal, by about 0.1 eV for each Cu atom in our test against measurement. So it makes Cu₂O unstable against CuO and Cu, though the real one is stable.", "Without a U, r²SCAN can turn an insulating oxide or halide with moments into a metal.", "r²SCAN can give a metal moments that are too large, or that the real one lacks, and can choose the wrong order."], "caution": "The crystal's structure or ground state is in some doubt; see the notes after the results.", "values": {"conductivity_W_per_m_K": 4.9, "conductivity_by_axis_W_per_m_K": {"a": 5.0, "b": 5.0, "c": 4.7}, "isotopically_pure_conductivity_W_per_m_K": 4.9, "conductivity_in_100_nm_grains_W_per_m_K": 3.0, "conductivity_by_axis_within_one_100_nm_grain_W_per_m_K": {"a": 3.1, "b": 3.1, "c": 2.8}, "frequency_below_which_heat_is_carried_in_100_nm_grains_cm-1": {"50%": 69, "90%": 189}, "percent_of_heat_by_the_lowest_three_branches_in_100_nm_grains": 55, "lattice_thermal_diffusivity_mm2_per_s": 1.6, "isochoric_heat_capacity_MJ_per_m3_K": 3.0, "heat_carriers": {"median_free_path_nm": 67, "median_speed_km_per_s": 3.1, "median_lifetime_ps": 17, "percent_of_heat_capacity_that_carries_half_the_heat": 0.29}, "frequency_below_which_heat_is_carried_cm-1": {"50%": 50, "90%": 151}, "percent_of_heat_by_frequency_cm-1": {"0 to 40": 43, "40 to 60": 23, "60 to 80": 8, "80 to 100": 3, "100 to 120": 7, "120 to 140": 5, "140 to 160": 1, "160 to 180": 2, "180 to 200": 3, "over 200": 4}, "percent_of_heat_by_branch": {"1": 23, "2": 36, "3": 14, "4": 1, "5": 3, "6": 1, "7 to 84": 22}, "modes_that_carry_the_most_heat": [{"branch": 2, "at": "q = (1/7, 0, 0)", "equivalent_wavevectors": 4, "frequency_cm-1": 25, "speed_km_per_s": 3.2, "lifetime_ps": 120, "percent_of_heat": 11.9}, {"branch": 2, "at": "q = (1/7, 0, 1/5)", "equivalent_wavevectors": 8, "frequency_cm-1": 36, "speed_km_per_s": 3.1, "lifetime_ps": 43, "percent_of_heat": 6.8}, {"branch": 1, "at": "q = (1/7, 0, 0)", "equivalent_wavevectors": 4, "frequency_cm-1": 25, "speed_km_per_s": 3.1, "lifetime_ps": 63, "percent_of_heat": 5.7}, {"branch": 2, "at": "q = (0, 0, 1/5)", "equivalent_wavevectors": 2, "frequency_cm-1": 27, "speed_km_per_s": 3.2, "lifetime_ps": 91, "percent_of_heat": 4.7}, {"branch": 3, "at": "q = (1/7, 0, 0)", "equivalent_wavevectors": 4, "frequency_cm-1": 53, "speed_km_per_s": 6.2, "lifetime_ps": 12, "percent_of_heat": 4.4}, {"branch": 3, "at": "q = (0, 0, 1/5)", "equivalent_wavevectors": 2, "frequency_cm-1": 42, "speed_km_per_s": 4.9, "lifetime_ps": 31, "percent_of_heat": 4.0}, {"branch": 1, "at": "q = (0, 0, 1/5)", "equivalent_wavevectors": 2, "frequency_cm-1": 26, "speed_km_per_s": 3.0, "lifetime_ps": 80, "percent_of_heat": 3.9}, {"branch": 1, "at": "q = (1/7, 0, 1/5)", "equivalent_wavevectors": 8, "frequency_cm-1": 29, "speed_km_per_s": 2.5, "lifetime_ps": 36, "percent_of_heat": 3.8}], "heat_capacity_weighted_anharmonic_linewidth_percent_of_frequency": 2.7, "cubic_forces_at_classical_thermal_displacements_percent_of_harmonic": 15, "four_phonon_percent_of_heat_carrying_phonons_scattering": 10, "tunnelling_percent_of_conductivity": 12}, "structure": {"cell": {"a": 6.092, "c": 7.958}, "sites": [["Cu", "4c", 0.252, 0.252, 0.375], ["Ga", "4a", 0, 0.2457, 0], ["Rh", "4b", 0.5, 0.2481, 0], ["O", "8d", 0.0314, 0.2455, 0.7511], ["O", "8d", 0.2445, 0.4641, 1.0037]], "relaxed_in": "r²SCAN", "starting_structure": "a calculated one from the Open Quantum Materials Database"}, "ground_state": {"method": "r²SCAN", "program": "dft", "energy_above_hull_meV_per_atom": 31, "magnetic_order": "ferromagnetic", "kind_of_order_is_decided_in_this_method": false}, "notes_on_the_results": {"notes": ["The conductivity would be 12% higher without four-phonon scattering, and unchanged in the relaxation-time approximation.", "Our own correction for the longest sound waves, which phono3py's mesh samples poorly, gives 20% of the conductivity.", "The grains' walls are taken to scatter every phonon. The conductivity in grains includes 0.57 W/(m K) of tunnelling, which was calculated again with the walls' scattering added to the modes' widths. The values by axis within one grain include tunnelling.", "Tunnelling isn't calculated again for the mean values without four-phonon scattering and with one isotope of each element, but is held at 0.57 W/(m K).", "By the fitted force constants, the lowest optical mode at Γ is 81 cm⁻¹, moving the atoms mostly along c, with 62% of its kinetic energy on Cu, 16% on Rh and 13% on Ga; and the lowest mode of the waves that double the cell, at Z, is 62 cm⁻¹, moving the atoms mostly perpendicular to c, with 29% of its kinetic energy on Rh, 29% on Cu, 23% on Ga and 18% on O. A mode can be low because its atoms are heavy, so these shares needn't show which atom is held most loosely. But a separate calculation by frozen waves gave 61 cm⁻¹ for the lowest optical mode at Γ. So at least one of the two calculations is off there, and the conductivity may be too.", "A separate calculation of its harmonic spectrum, by frozen waves, found no imaginary mode at its own wavevectors.", "The remaining notes are on the crystal's structure and ground state.", "The magnetic order is undecided, since the lowest states are too close to rank with confidence."]}, "run_times": {"this_property": ["Drawing of randomly displaced supercells: 3 s on 4 vCPUs (AMD EPYC).", "r²SCAN single point, 54 runs (spin-polarised): from 76 s (84 atoms, 3×3×3 k-mesh) to 9.8 min (140 atoms, 18 k-points) on 16 vCPUs, summing to 3.1 h.", "phono3py and FourPhonon, phonon Boltzmann transport with three-phonon scattering and randomly sampled four-phonon processes, after a fit of force constants to given forces (28 atoms, 245 three-phonon q-points): 9.2 min on 16 vCPUs (AMD EPYC).", "Together these used 52 vCPU-hours."]}}